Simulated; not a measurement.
{"film": "amorphous silicon oxycarbide with 9% C and no H", "guest": "Ge", "charge": "0", "method": "Plane-wave PAW DFT in our DFT code, at Γ, in fixed periodic cells with one added atom of the guest. Many starts were proposed by a learned potential, and r²SCAN found every structure here, with a cutoff of 330 eV, coarse grids and a held total spin. Energies are single points at those structures, with a free spin and the program's search for lower electronic states, in r²SCAN, r²SCAN+rVV10 and PBEsol at 570 eV, and in HSE06 and DD-PBE0 at 510 eV. (The cutoffs are smooth, and the program's warnings quote their upper ends, 10% higher.) Another method may prefer another site, spin or path than r²SCAN's. DD-PBE0 is PBE0 with 1/ε∞ of exact exchange, here 0.39. A full shell with a wide gap was tested for a magnetic state only in r²SCAN. There is no spin–orbit coupling, and no thermal or zero-point term. A cell's highest filled and lowest empty Kohn–Sham levels are given where they lie at the guest, shifted for its images, which can put them outside the gap.", "cells": "The film is modelled by 5 periodic cells, with no surface, which were chosen from 12 for a low energy and a wide gap. Each was built from chosen groups, with no dangling bond, by Wooten, Winer and Weaire's bond switching on our own rough springs, at a chosen 2.3 g/cm³, so its chemistry is assumed, and a deposited film has more defects. The learned potential PET-MAD-S 1.6 then relaxed each, with or without a brief anneal, and kept whichever of 50 or more local disturbances lowered it, and r²SCAN+rVV10 relaxed it to zero stress. This record uses 3 of them.", "check_against_measurements": "This film and charge haven't been checked. In the method's main check, which it missed, singly charged ions' barriers in SiO₂ and As₂Se₃ were about a quarter too low. Six looser comparisons were from 56% too low to 31% too high, and four disputed or doubtful measurements were missed by factors of 2 to 9.", "known_errors": "Cells' barriers scatter by a median 21% of their mean. A missed chain leaves a barrier too high, and a missed site too low. Searched twice as hard from another seed, 11 barriers under 2.8 eV moved by a mean of 7% (37% at worst). Higher ones are usually too high: 11 moved by a mean of 12% (39% at worst), mostly downwards. The RPA, at r²SCAN's structures, differed from 113 full shells' barriers by a mean of 4%, and VASP's r²SCAN from 14 barriers by 1%. In cells four times as large, 9 barriers at charge +1 moved by a mean of 1.4%, and 3 other saddles weren't found again. Real films have rarer and deeper traps, and other defects, than a few small cells do.", "film_alone": {"atoms_in_a_cell": {"Si": 42, "C": 10, "O": 64}, "density_g_per_cm3": 2.38, "r²SCAN_permittivity_at_Γ_as_a_median_of_three_cells": {"static": 4.67, "optical": 2.57}, "gap_at_Γ_eV": {"r²SCAN": 5.34, "r²SCAN+rVV10": 5.29, "PBEsol": 4.69, "HSE06": 6.15, "DD-PBE0": 8.11}}, "definitions": "A cell's barrier is the highest top on the lowest chain of hops found that takes the guest from its lowest site to a site at least 10 Å away, and counts from the lowest site. The search, in r²SCAN, pulled the guest from the low sites in many directions, ran elastic bands between some of them, converged the saddles that mattered, and relaxed to both sides of each. The other methods were run only at the first site and r²SCAN's one or two highest tops, so they can miss their own highest. It's that atom's own barrier, with no field and no other defect. The charge is the whole cell's, and the barrier has no correction for its images. The film's strain energy is that of its atoms as they stand, with the guest taken away, over the untouched film. Its lasting change compares the last site with the first, each emptied and relaxed. Two of the film's atoms count as bonded up to 0.33 Å over their covalent radii's sum, unless both are Si, Ge, B or P and they share two or more N, O or C neighbours. A bond is listed as broken or made only if their distance also changes by over 0.5 Å, and a metal's contacts with metals, Si or Ge aren't listed.", "this_charge's_mean_energy_over_the_stablest_at_mid-gap_eV": {"r²SCAN": 0.0, "HSE06": 0.0}, "mean_barrier_eV": {"r²SCAN": 3.19, "r²SCAN+rVV10": 3.17, "PBEsol": 2.85, "HSE06": 3.24, "DD-PBE0": 3.28}, "methods_spread_percent_of_r²SCAN's": 13, "methods_agree_on_the_cells'_order": true, "rates": {"about": "log₁₀ of the rate a second of such a move, from each method's mean barrier, with an assumed prefactor of 10¹³ a second, no field, and the film and the charge unchanged. An error of 0.2 eV is 1.5 powers of ten at 400 °C.", "100 °C": {"r²SCAN": -30.1, "r²SCAN+rVV10": -29.8, "PBEsol": -25.5, "HSE06": -30.8, "DD-PBE0": -31.3, "r²SCAN's_slowest_and_fastest_cells": [-37.6, -23.1]}, "400 °C": {"r²SCAN": -10.9, "r²SCAN+rVV10": -10.7, "PBEsol": -8.3, "HSE06": -11.3, "DD-PBE0": -11.6, "r²SCAN's_slowest_and_fastest_cells": [-15.1, -7.0]}}, "by_cell": {"cell 1": {"search": "12 paths that a learned potential proposed, 324 pulls (34 of them drawing together atoms of the film that had lost a bond) and 10 bands met 104 sites and 35 converged saddles, in 11,512 force calls, of which the last 7,219 gained little or nothing.", "barrier_eV": {"r²SCAN": 3.75, "r²SCAN+rVV10": 3.68, "PBEsol": 3.23, "HSE06": 3.81, "DD-PBE0": 3.94}, "r²SCAN": {"lowest_site": {"film's_bonds_changed": {"broken": {"Si–O": 1}}, "neighbours_Å": "O 1.82, Si 2.52", "guest's_Bader_charge_e": 0.89, "cell's_moment_μB": 0, "highest_filled_level": {"over_the_film's_valence_edge_eV": 1.68, "share_on_the_guest": 0.41}, "lowest_empty_level": {"over_the_film's_valence_edge_eV": 4.18, "share_on_the_guest": 0.63}, "film's_strain_energy_eV": 3.85, "atoms_within_3.6_Å_of_the_guest_xyz": "O 1.27 1.07 0.74; Si -1.47 0.21 2.03; O -1.13 1.80 -1.61; Si 2.08 0.85 2.13; O -1.09 -1.06 3.03; O -3.03 -0.07 1.67; Si -1.95 1.05 -2.82"}, "highest_top": {"distance_from_the_lowest_site_Å": 8.0, "film's_bonds_changed_since_then": {"made": {"Si–O": 1}}, "neighbours_Å": "O 2.00, Si 2.38", "guest's_Bader_charge_e": 0.64, "cell's_moment_μB": 0, "highest_filled_level": {"over_the_film's_valence_edge_eV": 2.74, "share_on_the_guest": 0.36}, "lowest_empty_level": {"over_the_film's_valence_edge_eV": 4.04, "share_on_the_guest": 0.55}, "film's_strain_energy_eV": 3.04, "atoms_within_3.6_Å_of_the_guest_xyz": "O -1.83 -0.35 -0.74; Si -0.03 -0.93 2.19; O -1.34 2.03 0.74; O 1.34 1.23 -1.96; O 1.67 -0.97 1.94; O -0.04 -2.85 -0.73; O 2.86 0.71 0.20; C -2.26 -0.44 1.93; Si -2.77 -1.20 0.43; Si -2.39 0.66 -1.99; O -1.08 1.17 -2.83; Si 2.60 1.66 -1.06; Si -2.46 1.34 1.78; Si 0.19 2.18 -2.54; Si 3.03 -0.36 1.40; O 0.03 0.21 3.44; Si 0.45 -3.48 0.71"}, "hops": [{"top_eV": 2.5, "neighbours_at_the_top_Å": "O 2.23", "next_site_eV": 2.34, "neighbours_there_Å": "O 1.95, Si 2.42, O 2.42", "guest_moves_Å": 4.1, "film's_largest_move_Å": 1.3, "lesser_sites_passed": 1}, {"top_eV": 3.24, "neighbours_at_the_top_Å": "O 2.31, Si 2.35", "next_site_eV": 1.57, "neighbours_there_Å": "O 1.78, Si 2.46", "guest_moves_Å": 2.6, "film's_largest_move_Å": 1.2}, {"top_eV": 2.55, "neighbours_at_the_top_Å": "none (the nearest is O at 2.80)", "next_site_eV": 2.6, "neighbours_there_Å": "O 2.02, O 2.35, Si 2.46", "guest_moves_Å": 3.4, "film's_largest_move_Å": 1.4, "lesser_sites_passed": 1}, {"top_eV": 2.97, "neighbours_at_the_top_Å": "O 2.10, O 2.18", "next_site_eV": 2.64, "neighbours_there_Å": "O 2.15, O 2.19, O 2.40, Si 2.64", "guest_moves_Å": 0.8, "film's_largest_move_Å": 0.8}, {"top_eV": 3.75, "neighbours_at_the_top_Å": "O 2.00, Si 2.38", "next_site_eV": 2.6, "neighbours_there_Å": "O 2.21, O 2.31, Si 2.46", "guest_moves_Å": 4.5, "film's_largest_move_Å": 1.1, "lesser_sites_passed": 2}, {"top_eV": 2.85, "neighbours_at_the_top_Å": "O 2.13", "next_site_eV": 2.04, "neighbours_there_Å": "O 1.85, Si 2.39", "guest_moves_Å": 1.7, "film's_largest_move_Å": 1.0}], "film's_bonds_changed_at_the_end": {"broken": {"Si–O": 1}, "made": {"Si–O": 1}}, "lasting_change_in_the_film_eV": 0.0}}, "cell 2": {"search": "12 paths that a learned potential proposed, 396 pulls (26 of them drawing together atoms of the film that had lost a bond) and 17 bands met 102 sites and 55 converged saddles, in 15,660 force calls, of which the last 7,136 gained little or nothing.", "barrier_eV": {"r²SCAN": 2.67, "r²SCAN+rVV10": 2.65, "PBEsol": 2.38, "HSE06": 2.72, "DD-PBE0": 2.85}, "r²SCAN": {"lowest_site": {"film's_bonds_changed": {"broken": {"Si–O": 1}}, "neighbours_Å": "O 1.78, Si 2.52", "guest's_Bader_charge_e": 0.93, "cell's_moment_μB": 0, "highest_filled_level": {"over_the_film's_valence_edge_eV": 1.43, "share_on_the_guest": 0.39}, "lowest_empty_level": {"over_the_film's_valence_edge_eV": 3.93, "share_on_the_guest": 0.64}, "film's_strain_energy_eV": 4.5, "atoms_within_3.6_Å_of_the_guest_xyz": "O -1.07 1.10 0.90; Si -0.92 -0.01 -2.34; O 1.41 2.20 -1.15; O 0.65 -0.29 -2.89; Si -2.30 2.08 0.53; O -2.12 2.73 -0.94"}, "highest_top": {"distance_from_the_lowest_site_Å": 3.6, "film's_bonds_changed_since_then": {"made": {"Si–O": 1}}, "neighbours_Å": "O 2.06, Si 2.75", "guest's_Bader_charge_e": 0.32, "cell's_moment_μB": 0.0, "guest's_Hirshfeld_moment_μB": 0.05, "highest_filled_level": {"over_the_film's_valence_edge_eV": 2.64, "share_on_the_guest": 0.59}, "lowest_empty_level": {"over_the_film's_valence_edge_eV": 4.14, "share_on_the_guest": 0.63}, "film's_strain_energy_eV": 1.73, "atoms_within_3.6_Å_of_the_guest_xyz": "O -0.88 -0.98 1.59; O -2.21 0.53 -1.44; Si -2.06 1.80 -0.30; Si -1.83 0.38 2.18; O -0.73 2.81 -0.56; O -2.68 1.32 1.15; Si -0.73 -2.61 2.05; O 0.82 -2.94 1.68"}, "hops": [{"top_eV": 1.86, "neighbours_at_the_top_Å": "O 2.11", "next_site_eV": 0.34, "neighbours_there_Å": "O 1.81, Si 2.47", "guest_moves_Å": 1.0, "film's_largest_move_Å": 2.0}, {"top_eV": 1.78, "neighbours_at_the_top_Å": "O 2.38", "next_site_eV": 0.79, "neighbours_there_Å": "O 1.79, Si 2.46", "guest_moves_Å": 2.5, "film's_largest_move_Å": 1.3}, {"top_eV": 2.33, "neighbours_at_the_top_Å": "O 2.10, Si 2.40", "next_site_eV": 0.79, "neighbours_there_Å": "O 1.84, Si 2.43", "guest_moves_Å": 2.5, "film's_largest_move_Å": 0.8, "lesser_sites_passed": 1}, {"top_eV": 2.42, "neighbours_at_the_top_Å": "O 2.21", "next_site_eV": 0.99, "neighbours_there_Å": "O 1.82, Si 2.44", "guest_moves_Å": 2.2, "film's_largest_move_Å": 1.1}, {"top_eV": 2.67, "neighbours_at_the_top_Å": "O 2.06, Si 2.75", "next_site_eV": 1.1, "neighbours_there_Å": "O 1.83, Si 2.49", "guest_moves_Å": 2.2, "film's_largest_move_Å": 1.2}, {"top_eV": 2.02, "neighbours_at_the_top_Å": "none (the nearest is O at 2.61)", "next_site_eV": 0.92, "neighbours_there_Å": "O 1.81, O 2.37, Si 2.49", "guest_moves_Å": 6.3, "film's_largest_move_Å": 1.2, "lesser_sites_passed": 3}], "film's_bonds_changed_at_the_end": {"broken": {"Si–O": 1}, "made": {"Si–O": 1}}, "lasting_change_in_the_film_eV": 0.0}}, "cell 3": {"search": "13 paths that a learned potential proposed, 268 pulls (45 of them drawing together atoms of the film that had lost a bond) and 21 bands met 100 sites and 33 converged saddles, in 12,482 force calls, of which the last 7,283 gained little or nothing.", "barrier_eV": {"r²SCAN": 3.15, "r²SCAN+rVV10": 3.17, "PBEsol": 2.94, "HSE06": 3.19, "DD-PBE0": 3.05}, "r²SCAN": {"lowest_site": {"film's_bonds_changed": {"broken": {"Si–C": 2}}, "neighbours_Å": "C 2.07, C 2.28", "guest's_Bader_charge_e": 1.01, "cell's_moment_μB": 0, "highest_filled_level": {"over_the_film's_valence_edge_eV": 1.23, "share_on_the_guest": 0.36}, "film's_strain_energy_eV": 3.33, "atoms_within_3.6_Å_of_the_guest_xyz": "C 0.07 1.87 0.89; C -2.25 -0.24 0.29; O 1.52 -0.97 1.80; O -1.35 1.57 -1.52; O -0.78 -2.30 1.13; Si -2.37 0.24 -1.47; Si -1.22 2.61 -0.22; O -1.74 -0.94 -2.48; Si -2.37 -1.94 0.92; O 1.72 -2.68 -0.33; Si -0.36 1.72 2.69; Si 1.73 2.66 0.78; O 2.68 2.03 -0.40; Si 2.06 -2.40 1.22; Si -2.93 1.02 1.49; O 0.44 0.57 3.51"}, "highest_top": {"distance_from_the_lowest_site_Å": 10.2, "film's_bonds_changed_since_then": {"broken": {"Si–O": 2}, "made": {"Si–C": 2}}, "neighbours_Å": "O 1.83, O 1.85, Si 2.56, Si 2.65", "guest's_Bader_charge_e": 1.09, "cell's_moment_μB": 0.0, "guest's_Hirshfeld_moment_μB": 0.11, "highest_filled_level": {"over_the_film's_valence_edge_eV": 1.39, "share_on_the_guest": 0.3}, "lowest_empty_level": {"over_the_film's_valence_edge_eV": 2.85, "share_on_the_guest": 0.27}, "film's_strain_energy_eV": 7.27, "atoms_within_3.6_Å_of_the_guest_xyz": "O 1.62 -0.26 -0.80; O -1.72 -0.62 -0.26; Si -0.36 1.82 -1.77; Si 0.00 -2.63 -0.34; O 1.27 -1.28 2.28; Si -2.94 -0.21 -1.17; O 1.11 1.90 -2.36; O -1.09 0.96 -2.90; O -0.98 -3.06 0.89; Si 2.99 -0.75 -1.41"}, "hops": [{"top_eV": 1.26, "neighbours_at_the_top_Å": "C 2.08, C 2.17, Si 2.77", "next_site_eV": 0.67, "neighbours_there_Å": "C 2.12, Si 2.35, C 2.35", "guest_moves_Å": 0.2, "film's_largest_move_Å": 1.7}, {"top_eV": 2.41, "neighbours_at_the_top_Å": "O 2.06, Si 2.85", "next_site_eV": 0.44, "neighbours_there_Å": "O 1.85, Si 2.44", "guest_moves_Å": 3.8, "film's_largest_move_Å": 2.1, "lesser_sites_passed": 1}, {"top_eV": 2.25, "neighbours_at_the_top_Å": "Si 2.39", "next_site_eV": 0.42, "neighbours_there_Å": "O 1.80, Si 2.46", "guest_moves_Å": 2.2, "film's_largest_move_Å": 1.0}, {"top_eV": 2.08, "neighbours_at_the_top_Å": "O 2.29", "next_site_eV": 0.78, "neighbours_there_Å": "O 1.83, Si 2.46", "guest_moves_Å": 4.4, "film's_largest_move_Å": 1.3, "lesser_sites_passed": 3}, {"top_eV": 3.15, "neighbours_at_the_top_Å": "O 1.83, O 1.85, Si 2.56, Si 2.65", "next_site_eV": 1.3, "neighbours_there_Å": "O 1.82, O 1.86, Si 2.41, Si 2.47", "guest_moves_Å": 2.0, "film's_largest_move_Å": 1.2}], "film's_bonds_changed_at_the_end": {"broken": {"Si–O": 2}, "made": {"Si–C": 2}}, "lasting_change_in_the_film_eV": -2.81}}}, "doubts": ["Some of these results are doubtful; see the notes after them."], "notes_on_the_results": {"doubts": ["At the highest top in cell 3, the state in DD-PBE0 has opposite spins on different atoms, but the structure was found without spin."]}, "run_times": ["further relaxations at one charge, in r²SCAN at the searches' cutoff, in our DFT code, 3 runs (117 atoms): 1,199 to 1,758 s each on 8 vCPUs (AMD EPYC).", "a stretch of the search for hops, in r²SCAN at the searches' cutoff, in our DFT code, 10 runs (117 atoms): 2,856 to 7,698 s each on 16 vCPUs (AMD EPYC, AMD EPYC 9755, Intel Xeon, Intel Xeon 6975P-C).", "searches for saddles and their ends with a learned potential, and not DFT, 6 runs (117 atoms): 497 to 605 s each on one shared H100.", "saddles from proposed paths, in r²SCAN at the searches' cutoff, in our DFT code, 3 runs (117 atoms): 4,541 to 14,572 s each on 8 vCPUs (AMD EPYC, AMD EPYC 9755, Intel Xeon).", "single points in r²SCAN, with the search for lower states, in our DFT code, 10 runs (116 to 117 atoms): 102 to 967 s each on 8 vCPUs (AMD EPYC 9755).", "single points in r²SCAN, then r²SCAN+rVV10, then PBEsol, with the search for lower states, in our DFT code, 6 runs (117 atoms): 169 to 697 s each on 8 vCPUs (AMD EPYC 9755).", "single points in HSE06, then DD-PBE0, with the search for lower states, in our DFT code, 6 runs (117 atoms): 27 to 47 s each on one H100.", "relaxations of the film with the guest taken out, in r²SCAN at the searches' cutoff, in our DFT code, 3 runs (116 atoms): 196 to 338 s each on 4 vCPUs (AMD EPYC 9755)."]}